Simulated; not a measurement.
{"formula": "YZrPd2", "space_group": "P4/mmm", "property": "Bader charges", "method": {"name": "r²SCAN, with Bader's analysis of the density", "program": "our DFT code", "known_error": "In our tests on over 100 crystals, our DFT code's and VASP's mean charges of an element differed by 0.01 e in the median, and by about 0.3 e at most, in perchlorates, where our DFT code's match a calculation with all the electrons."}, "notes": ["A Bader charge is not an oxidation state: in a salt it's usually smaller, and in an alloy it also counts how the atoms share the space.", "Our own script averages the atoms' charges, and gives any maximum of the density on a bond between two like atoms of a non-metal or metalloid to those atoms.", "Electrons between the atoms, as in an electride, count as an atom's unless the density has a maximum there."], "structure": {"cell": {"a": 3.394, "c": 7.022}, "sites": [["Y", "1a", 0, 0, 0], ["Zr", "1b", 0, 0, 0.5], ["Pd", "2h", 0.5, 0.5, 0.2858]], "relaxed_in": "r²SCAN", "starting_structure": "a calculated one from the Alexandria database"}, "values": {"mean_charges_e": {"Y": 1.61, "Zr": 1.64, "Pd": -1.63}, "mean_basin_volumes_Å3": {"Y": 16.3, "Zr": 14.0, "Pd": 25.3}}, "ground_state": {"method": "r²SCAN", "program": "our DFT code", "energy_above_hull_meV_per_atom": 70, "magnetic_order": "none"}, "repeats": [{"of": "Bader's analysis", "report": ["The program critic2 divided VASP's r²SCAN density of our DFT code's structure among the atoms by Bader's method.", "Bader charges, in e, as each element's mean: Y +1.61, Zr +1.62 and Pd −1.61."]}], "run_times": {"this_property": ["Our DFT code, r²SCAN single point with Bader charges (4 atoms, 2,700 k-points): 19 s on 4 vCPUs (Intel Xeon)."]}}